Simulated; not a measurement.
{"title": "Selective deposition: Hf(OtBu)₄ [tetrakis(tert-butoxo)hafnium] on a layer of the inhibitor Hacac [acetylacetone (enol)] on amorphous HfO₂ with 6.7 OH per nm²", "layer": {"each_molecule_binds_by": "Hacac + OH* → C₅H₇O₂* + H₂O", "molecules_in_the_full_cell": 4, "molecules_per_nm2": 3.3, "note": "The layer is taken as given here, whether or not it would form and last at a process's temperature."}, "notation": "A star marks what is bound to the surface, and an inhibitor's group is written as its formula in square brackets.", "series": [{"series": "Selective deposition: Hf(OtBu)₄ [tetrakis(tert-butoxo)hafnium] on a layer of Hacac [acetylacetone (enol)] on each surface", "what_changes": "the surface"}, {"series": "Selective deposition: each precursor on a layer of Hacac [acetylacetone (enol)] on amorphous HfO₂ with 6.7 OH per nm²", "what_changes": "the precursor"}, {"series": "Selective deposition: Hf(OtBu)₄ [tetrakis(tert-butoxo)hafnium] on a layer of each inhibitor on amorphous HfO₂ with 6.7 OH per nm²", "what_changes": "the inhibitor"}], "method": {"slab": "The slab was cut from a glass that the learned potential PET-MAD-S 1.6 quenched from the melt, and that r²SCAN+rVV10 relaxed to zero stress. Its lower part is held, and carries three split water molecules. That potential placed the water, and annealed the slab, and r²SCAN+rVV10 then chose among several forms. Learned potentials proposed the layer's packing. For this record DFT relaxed all but the 49 held atoms of the slab's 153 (Hf₂₈C₂₀H₃₈O₆₇), in a periodic cell of 11.05 by 10.82 Å at 92° (1.19 nm²) that is 35 Å high. Those atoms and that height are the full layer's.", "dft": "Plane-wave PAW DFT, with a cutoff of 540 eV (around which the plane waves fade out), the Γ point alone, Gaussian smearing of 0.01 eV and a dipole correction. Each gas is one molecule in a box, at the same cutoff. Structures were converged on r²SCAN+rVV10's own forces, to 0.05 eV/Å, or at worst 0.1, unless a doubt says otherwise, by our optimiser, in which a learned potential only chooses the next point. Each energy is then a single point with a search for lower electronic states, magnetic ones included. The values in HSE06-D3(BJ), optB88-vdW, rev-vdW-DF2 and ωB97M-V are such single points on r²SCAN+rVV10's structures, and not those methods' own minima or saddles.", "search": "The structures were proposed by the potential PET-MAD (PET-MAD-S 1.6, learned from r²SCAN without spin), with D3(BJ) added. For binding, the whole precursor was dropped on the layer from up to 26 starts, and the lowest were briefly annealed with the layer. A reaction's own start counts as bound too, unless the potential's way in to it has a hump that would hinder it. A lower start behind such a hump is noted, or listed as a reaction if it binds by over 1.8 eV. Each search's energies count from the lowest, in DFT, of a few forms of the layer alone, among them any lower one that it had itself made. These reactions were searched, unless a note says otherwise: the sort that is fastest on the clean face and up to two others, at the roomiest places that the layer leaves, and the likeliest of a few sorts of attack on the inhibitor. For each, the precursor was lowered into the layer from up to 26 starts, held with its bonds half made, and annealed. The lowest structures were climbed to saddles, or scanned along those bonds. Where the top was low, the precursor was also drawn back out by stages, to look for a higher point on its way in. DFT then converged the best path's top and its products, but didn't follow the path between them. A saddle has a negative curvature in DFT along the reacting bonds, and may have soft unstable motions besides. Where none was reached, the top is a structure that springs held, without the springs' energy, which can lie above or below the true saddle. Where the way in has a top too, the values are for the one whose free energy at 500 K is estimated to be higher, and each rate takes whichever is higher by its own method and temperature. One search or more was repeated with springs that keep the face's reacting atoms or the attacked inhibitor in place, as its first path had strayed. That can also bar a real path, such as one that pulls an atom out of the face. A second learned potential also annealed some of the best structures, and its structure is used where DFT found that clearly lower. A lower pose or path, or another reaction altogether, may exist.", "states": "All of these are r²SCAN+rVV10's, unless a key names another method. An atom's number is its place in the cell, and a bonded neighbour is any atom within about 1.3 times the sum of the covalent radii, which at a saddle can be a mere contact. Energies count from the surface before the step, with any arriving gas far away. A slab's gap and edges are those of the whole thin slab at its k-points, surface states and underside included, so they aren't the material's own. The dipole is the whole cell's, and is positive where its positive end is on top. The room above a site is the mean distance to the inhibitors' nearest heavy atom from points 1.5, 3 and 4.5 Å above it, each counted up to 6 Å. Positions are those of the precursor and the atoms that hold it, with the vacuum along +z.", "rates": "Rates are by transition-state theory, from each named method's energies on r²SCAN+rVV10's structures, with a value for each temperature. The spread is the range of the methods' logarithms. rev-vdW-DF2 and optB88-vdW are close kin, so their agreement shows little. Gases are ideal, with their translation, rigid rotation, symmetry number and spin. Estimated vibrations come from a rule of ours, which turns a gas's rigid motions into soft vibrations and is fitted to calculated ones, so their prefactors are only typical ones. On 919 calculated states, most of them outside that fit, it misses the free energy's thermal part by 12% on average (about 13-fold in a rate at 280 °C), and by far more with bulky ligands, so it's shifted to match a like calculated state where there is one. For a bulky precursor that is bonded or reacting on an insulator's layer, that shift instead comes from fits of ours to how tightly its structure is held, made on about 4,000 calculated states. With each face left out in turn, they miss those states' thermal part by 5% on average (about threefold in a rate at 250 °C). They're less sure in the most crowded states, and at a top that is no saddle. Every site is taken to cover 0.2 nm², to match the calculated one, to ignore its neighbours and to trap each molecule that strikes it while it's empty. Desorption follows from that by detailed balance. “At once” marks a constant over kT/h, about 10¹³ s⁻¹, where this theory fails and no spread is given. A reaction's rate is how fast an unreacted site is converted for good, if that were its only reaction. A product can fall back until its by-product leaves, or until a further step uses it up, which is assumed to take a second. Only the time that a site spends unreacted is counted, so a rate can exceed that step's. The rate includes the wait for a molecule, so it can't exceed the collisions, and methods that all reach that limit may still differ on the barrier. Tunnelling, other conformers and a weakly bound molecule's free gliding are left out, so the spread isn't the whole error. These are single steps on an ideal face, and not rates of growth."}, "known_errors": ["This method's transition states missed our check against measurements: r²SCAN+rVV10 put 18 of 19, mostly of small molecules on silicon and metals, lower against the gas than experiments do, and was off by 0.38 eV on average (76% of their mean size, or 3.7 decades in a rate at 250 °C), and rev-vdW-DF2 by 0.30 eV (59%). A second check judged r²SCAN+rVV10's mean errors by pass marks that we fixed beforehand. Its measurements are mostly of small molecules, and its desorptions mostly of weakly bound ones, near 200 K. The 55 free-energy barriers to desorption from metals were 22% off, mostly too high, which passes, but is no better than guessing one value for all (rev-vdW-DF2 was 30% off, mostly too low, and misses). Without Au and Ag r²SCAN+rVV10's error is 32%, which would miss. The 31 on bare oxides and graphite were 18% off, which passes (rev-vdW-DF2 was 29% off, and misses). The 20 prefactors of desorption were 1.5 decades off, mostly too high, which only just passes, but is no better than guessing one value for all. The 16 free-energy barriers to a first reaction on metals were 26% off, mostly too low, which misses (rev-vdW-DF2 was 26% off, mostly too low, and misses). The 14 free-energy barriers to a layer's decomposition on metals were 51% off, mostly too high, which misses, and is no better than guessing one value for all (rev-vdW-DF2 was 50% off, and misses). The worst was four times too high, in a perfect layer that left its fragments no free site, and 3 more layers gave no value. The 10 chances that a precursor reacts at a collision were 4.2 decades off, too high in 8, which misses, and is no better than guessing one value for all (rev-vdW-DF2 was 4.0 decades off, too high in 8, and misses). About half of those references are our estimates from the dose that saturates a face, whereas the calculation is for its best site. The 12 chances that H₂ or CH₄ reacts at a collision with a metal were 1.6 decades off, too high in 12, which passes (rev-vdW-DF2 was 1.0 decades off, too high in 10, and passes). The 43 full layers' densities were 27% off, which misses. On metals the outcome was right for 42 of 43 molecules that react on heating, and 18 of 27 that leave whole, which misses. Another 5 of its slowest cases hadn't ended. No rate was checked for a precursor of Mo, Ru or Hf, on a native oxide, or for any precursor on a layer.", "The layer is one packing in a small periodic cell, on an ideal slab, and a missing molecule repeats in every cell. A real layer has a range of gaps, and boundaries and dirt, and can spread aside to make room. A co-reactant can also change it, as by hydrolysing a silane's remaining ligands. So these numbers don't say whether a real film grows. No barrier in a layer has been checked against a measurement.", "Forty cases on layers were searched again, from another seed and with twice the effort. In r²SCAN+rVV10, 76 bound states moved by 0.06 eV on average (5% of the binding), and three were lower by 0.2 to 0.9 eV. 126 reactions' tops moved by 0.15 eV (13% of their mean distance from the gas's level): 12 were lower by 0.2 to 1.3 eV, and 14 higher by 0.2 to 1.0. So the fastest rate at 250 °C moved over a hundredfold on 17 of 75 faces. Both searches share their potentials and their rules for sites, and can miss the same path.", "Outside the rates, energies are electronic ones, extrapolated to no smearing, with no zero-point, thermal or entropy terms and no spin–orbit coupling. They hold for this slab and coverage, and the slab's size wasn't varied for this case.", "These are calculated steps on ideal slabs, and no forecast of whether or where a film grows, even where the methods agree. A rule that we built on such steps called 22 of 50 published cases of selective deposition rightly (44%), where always saying “no selectivity” gets 25."], "doubts": ["This is one patch of 1.2 nm² of one glass, whose sites differ from each other and from other patches'."], "on_the_full_layer": {"the_layer_alone": {"room_above_the_roomiest_site_Å": 3.3, "gap_eV": {"r²SCAN+rVV10": 2.52, "HSE06-D3(BJ)": 3.54}, "band_edges_from_the_vacuum_eV": {"r²SCAN+rVV10": {"highest_filled": -4.26, "lowest_empty": -1.74}, "HSE06-D3(BJ)": {"highest_filled": -4.87, "lowest_empty": -1.33}}, "dipole_e_Å": 1.54}, "binding": {"doubts": ["Some of these results are doubtful; see the notes after them."], "value": {"quantity": "adsorption energy of the whole precursor, which is negative where it binds", "eV": {"r²SCAN+rVV10": -1.02, "HSE06-D3(BJ)": -1.08, "optB88-vdW": -1.46, "rev-vdW-DF2": -0.9, "ωB97M-V": -1.19}, "agreement": "The slab's 5 methods with dispersion agree on the sign, and span 0.56 eV, or 55% of r²SCAN+rVV10's value."}, "held_by": "no bond or hydrogen bond, going by distances", "shortest_distances_Å": {"its H to an inhibitor's H": 2.04}, "height_of_its_Hf_above_the_undisturbed_layer's_highest_heavy_atom_Å": 2.4, "bader_charge_of_the_bound_molecule_e": 0.0, "notes_on_the_results": {"doubts": ["The bound precursor comes within 2.5 Å of its periodic image, so its energy includes that contact."]}}, "reactions": [{"sort": "exchange of its OtBu with the face's O–H", "equation": "O–H* + Hf(OtBu)₄ → O–Hf(OtBu)₃* + tBuOH"}, {"sort": "an attack at the O that anchors the inhibitor, with a ligand going to the face's Hf", "equation": "[C₅H₇O₂]* + Hf(OtBu)₄ → OtBu* + [C₅H₇O₂]Hf(OtBu)₃*", "outcome": "DFT converged a saddle.", "doubts": ["Its way in between the inhibitors wasn't followed all the way from the gas, and may have a higher point.", "Some of these results are doubtful; see the notes after them."], "values": [{"quantity": "energy of the saddle, from the layer and the gas apart", "eV": {"r²SCAN+rVV10": 2.41, "HSE06-D3(BJ)": 2.59, "optB88-vdW": 2.09, "rev-vdW-DF2": 2.75, "ωB97M-V": 2.09}, "agreement": "The slab's 5 methods with dispersion agree on the sign, and span 0.66 eV, or 27% of r²SCAN+rVV10's value."}, {"quantity": "barrier, from the bound precursor to the saddle", "eV": {"r²SCAN+rVV10": 3.43, "HSE06-D3(BJ)": 3.66, "optB88-vdW": 3.56, "rev-vdW-DF2": 3.65, "ωB97M-V": 3.28}, "agreement": "The slab's 5 methods with dispersion span 0.38 eV, or 11% of r²SCAN+rVV10's value."}, {"quantity": "reaction energy with all the products on the surface, from the layer and the gas apart", "eV": {"r²SCAN+rVV10": -0.83, "HSE06-D3(BJ)": -0.86, "optB88-vdW": -1.2, "rev-vdW-DF2": -0.73, "ωB97M-V": -0.94}, "agreement": "The slab's 5 methods with dispersion agree on the sign, and span 0.47 eV, or 57% of r²SCAN+rVV10's value."}], "states": [{"state": "the reaction's top", "energy_eV": 2.41, "lengths_Å": {"Hf154–O104": 2.04, "O159–Hf55": 2.14, "Hf154–O159": 3.01, "O104–Hf55": 3.52}, "height_of_its_Hf_above_the_undisturbed_layer's_highest_heavy_atom_Å": 1.1, "bonded_neighbours_Å": {"Hf55": "O80 2.01, O72 2.06, O159 2.14, O92 2.19, O94 2.28, O100 2.30, O70 2.32", "O104": "C102 1.32, Hf154 2.04", "Hf154": "O187 1.92, O173 1.93, O201 1.95, O104 2.04, C102 2.78", "O159": "C156 1.44, Hf55 2.14"}, "bader_charges_e": {"Hf55": 2.75, "O104": -1.25, "Hf154": 2.65, "O159": -1.23}, "gap_eV": {"r²SCAN+rVV10": 2.36, "HSE06-D3(BJ)": 3.37}, "dipole_e_Å": 1.69}, {"state": "the products on the surface", "energy_eV": -0.83, "lengths_Å": {"Hf154–O104": 2.18, "O159–Hf55": 1.99, "Hf154–O159": 6.38, "O104–Hf55": 8.37}, "height_of_its_Hf_above_the_undisturbed_layer's_highest_heavy_atom_Å": 3.5, "other_changes_among_the_surface's_own_bonds": "Hf55–O100 parted", "bonded_neighbours_Å": {"Hf55": "O80 1.97, O159 1.99, O72 2.02, O70 2.15, O92 2.19, O94 2.28", "O104": "C102 1.27, Hf154 2.18", "Hf154": "O187 1.92, O201 1.93, O173 1.94, O100 2.13, O104 2.18", "O159": "C156 1.41, Hf55 1.99"}, "bader_charges_e": {"Hf55": 2.73, "O104": -1.26, "Hf154": 2.68, "O159": -1.25}, "gap_eV": {"r²SCAN+rVV10": 2.17, "HSE06-D3(BJ)": 3.14}, "dipole_e_Å": 1.26}], "positions_Å": {"the reaction's top": "Hf55 3.96 5.16 17.34; O70 5.50 6.33 16.06; O72 5.34 3.66 17.03; O80 3.18 5.19 15.50; Hf82 1.89 6.84 15.35; O92 3.24 7.21 17.03; O94 2.87 3.17 17.07; O100 5.32 6.08 18.95; C102 6.05 3.76 20.67; O104 4.79 3.51 20.34; Hf154 3.55 4.17 21.82; C155 2.38 7.53 19.90; C156 1.76 6.20 19.47; C157 0.80 6.45 18.33; C158 0.91 5.63 20.61; O159 2.77 5.24 19.12; H160 1.60 8.20 20.29; H161 3.12 7.37 20.68; H162 2.84 8.00 19.04; H163 0.42 5.52 17.90; H164 1.26 7.07 17.58; H165 -0.04 7.03 18.67; H166 0.53 4.65 20.32; H167 0.08 6.29 20.83; H168 1.47 5.54 21.54; C169 1.16 2.49 24.23; C170 0.92 2.42 22.73; C171 -0.41 3.09 22.39; C172 0.89 0.96 22.29; O173 1.97 3.08 22.04; H174 1.25 3.53 24.55; H175 0.34 2.03 24.78; H176 2.08 1.97 24.49; H177 -0.59 3.05 21.32; H178 -1.23 2.58 22.91; H179 -0.40 4.14 22.70; H180 0.64 0.89 21.23; H181 1.86 0.49 22.45; H182 0.14 0.40 22.85; C183 5.07 1.30 24.28; C184 5.19 2.82 24.41; C185 4.48 3.29 25.68; C186 6.65 3.25 24.48; O187 4.58 3.42 23.27; H188 5.50 0.81 25.16; H189 4.02 1.00 24.19; H190 5.60 0.94 23.40; H191 3.42 3.07 25.64; H192 4.61 4.36 25.82; H193 4.91 2.78 26.55; H194 7.11 2.87 25.40; H195 7.22 2.87 23.64; H196 6.73 4.33 24.48; C197 3.00 8.25 23.18; C198 3.45 6.86 23.62; C199 2.43 6.29 24.61; C200 4.84 6.94 24.25; O201 3.52 5.99 22.50; H202 2.95 8.91 24.05; H203 3.71 8.68 22.47; H204 2.03 8.21 22.70; H205 2.34 6.92 25.49; H206 2.73 5.29 24.92; H207 1.45 6.22 24.13; H208 4.82 7.55 25.16; H209 5.55 7.38 23.55; H210 5.19 5.94 24.51"}, "notes_on_the_results": {"doubts": ["Its saddle wasn't followed down to the reactants and the products.", "Its product is a neutral HfC₁₇H₃₄O₅ with no bond to the face or the layer, which could desorb. That wasn't calculated, so its rate isn't that of anything's staying, and leaves out any escape before that product falls back."]}}], "not_searched": ["The clean face's reaction Hf(OtBu)₄ → Hf(OtBu)₃* + OtBu* wasn't searched here."], "rates": {"celsius": [150, 250, 350], "gas_pressure_Pa": 10, "log10_collisions_with_a_site_per_second": [4.1, 4.0, 4.0], "the_whole_molecule": {"vibrations": "estimated", "entropy_of_adsorption_J_per_mol_K_at_250_C_and_1_bar": -249, "desorption": {"log10_prefactor_per_second_at_250_C": 20.8, "arrhenius_activation_energy_eV_at_250_C": {"r²SCAN+rVV10": 0.9, "optB88-vdW": 1.35, "HSE06-D3(BJ)": 0.96, "ωB97M-V": 1.08}, "log10_rate_constant_per_second": {"r²SCAN+rVV10": [10.1, 12.1, "at once"], "rev-vdW-DF2": [11.5, "at once", "at once"], "optB88-vdW": [4.7, 7.8, 9.9], "HSE06-D3(BJ)": [9.3, 11.6, 13.0], "ωB97M-V": [8.0, 10.4, 12.1], "spread": [6.8, null, null]}}, "log10_share_of_sites_taken_if_it_did_not_react": {"r²SCAN+rVV10": [-6.0, -8.1, -9.5], "rev-vdW-DF2": [-7.4, -9.3, -10.5], "optB88-vdW": [-0.7, -3.8, -5.9], "HSE06-D3(BJ)": [-5.3, -7.5, -9.0], "ωB97M-V": [-3.9, -6.4, -8.1], "spread": [6.7, 5.5, 4.6]}}, "reactions": [{"equation": "O–H* + Hf(OtBu)₄ → O–Hf(OtBu)₃* + tBuOH"}, {"equation": "[C₅H₇O₂]* + Hf(OtBu)₄ → OtBu* + [C₅H₇O₂]Hf(OtBu)₃*, where the inhibitor's group is in square brackets", "vibrations": "estimated", "over_its_transition_state_from_the_bound_molecule": {"log10_prefactor_per_second_at_250_C": 9.7, "arrhenius_activation_energy_eV_at_250_C": {"r²SCAN+rVV10": 3.43, "rev-vdW-DF2": 3.65, "optB88-vdW": 3.56, "HSE06-D3(BJ)": 3.67, "ωB97M-V": 3.28}, "log10_rate_constant_per_second": {"r²SCAN+rVV10": [-31.2, -23.4, -18.0], "rev-vdW-DF2": [-33.8, -25.5, -19.8], "optB88-vdW": [-32.7, -24.6, -19.1], "HSE06-D3(BJ)": [-34.0, -25.6, -20.0], "ωB97M-V": [-29.4, -21.9, -16.8], "spread": [4.6, 3.7, 3.2]}}, "log10_reverse_rate_constant_per_second": {"r²SCAN+rVV10": [-27.8, -20.4, -15.4], "rev-vdW-DF2": [-30.6, -22.7, -17.3], "optB88-vdW": [-28.4, -20.9, -15.8], "HSE06-D3(BJ)": [-30.2, -22.4, -17.0], "ωB97M-V": [-25.2, -18.3, -13.7], "spread": [5.4, 4.4, 3.6]}, "log10_chance_that_a_colliding_molecule_reacts_before_it_leaves": {"r²SCAN+rVV10": [-41.2, -35.5, -31.6], "rev-vdW-DF2": [-45.3, -38.8, -34.3], "optB88-vdW": [-37.4, -32.4, -29.0], "HSE06-D3(BJ)": [-43.3, -37.2, -33.0], "ωB97M-V": [-37.3, -32.3, -28.9], "spread": [8.0, 6.5, 5.4]}, "log10_rate_per_site_per_second_if_it_were_the_only_reaction": {"r²SCAN+rVV10": [-37.1, -31.5, -27.6], "rev-vdW-DF2": [-41.2, -34.7, -30.3], "optB88-vdW": [-33.4, -28.4, -25.0], "HSE06-D3(BJ)": [-39.2, -33.2, -29.0], "ωB97M-V": [-33.2, -28.3, -24.9], "spread": [8.0, 6.4, 5.4]}}]}}, "on_the_layer_with_one_molecule_missing": {"the_layer_alone": {"room_above_the_roomiest_site_Å": 3.4, "gap_eV": {"r²SCAN+rVV10": 2.68, "HSE06-D3(BJ)": 3.71}, "band_edges_from_the_vacuum_eV": {"r²SCAN+rVV10": {"highest_filled": -4.54, "lowest_empty": -1.86}, "HSE06-D3(BJ)": {"highest_filled": -5.17, "lowest_empty": -1.46}}, "dipole_e_Å": 1.35}, "binding": {"doubts": ["Some of these results are doubtful; see the notes after them."], "value": {"quantity": "adsorption energy of the whole precursor, which is negative where it binds", "eV": {"r²SCAN+rVV10": -0.92, "HSE06-D3(BJ)": -0.97, "optB88-vdW": -1.29, "rev-vdW-DF2": -0.76, "ωB97M-V": -1.06}, "agreement": "The slab's 5 methods with dispersion agree on the sign, and span 0.53 eV, or 58% of r²SCAN+rVV10's value."}, "held_by": "no bond or hydrogen bond, going by distances", "shortest_distances_Å": {"its H to an inhibitor's H": 2.16}, "height_of_its_Hf_above_the_undisturbed_layer's_highest_heavy_atom_Å": 2.4, "bader_charge_of_the_bound_molecule_e": 0.0, "notes_on_the_results": {"doubts": ["The bound precursor comes within 2.1 Å of its periodic image, so its energy includes that contact."]}}, "reactions": [{"sort": "exchange of its OtBu with the face's O–H", "equation": "O–H* + Hf(OtBu)₄ → O–Hf(OtBu)₃* + tBuOH"}, {"sort": "an attack at the O that anchors the inhibitor, with a ligand going to the face's Hf", "equation": "[C₅H₇O₂]* + Hf(OtBu)₄ → OtBu* + [C₅H₇O₂]Hf(OtBu)₃*", "outcome": "DFT converged a saddle. On the way in between the inhibitors, the potential found no hump that lay above both its own top of the reaction and a level 1.1 eV under the gas.", "doubts": ["Some of these results are doubtful; see the notes after them."], "values": [{"quantity": "energy of the saddle, from the layer and the gas apart", "eV": {"r²SCAN+rVV10": 0.93, "HSE06-D3(BJ)": 0.96, "optB88-vdW": 0.55, "rev-vdW-DF2": 1.17, "ωB97M-V": 0.8}, "agreement": "The slab's 5 methods with dispersion agree on the sign, and span 0.62 eV, or 67% of r²SCAN+rVV10's value."}, {"quantity": "barrier, from the bound precursor to the saddle", "eV": {"r²SCAN+rVV10": 1.86, "HSE06-D3(BJ)": 1.93, "optB88-vdW": 1.84, "rev-vdW-DF2": 1.93, "ωB97M-V": 1.86}, "agreement": "The slab's 5 methods with dispersion span 0.09 eV, or 5% of r²SCAN+rVV10's value."}, {"quantity": "reaction energy with all the products on the surface, from the layer and the gas apart", "eV": {"r²SCAN+rVV10": 0.11, "HSE06-D3(BJ)": 0.08, "optB88-vdW": -0.26, "rev-vdW-DF2": 0.28, "ωB97M-V": 0.01}, "agreement": "The slab's 5 methods with dispersion disagree on the sign, and span 0.54 eV, or 491% of r²SCAN+rVV10's value."}], "states": [{"state": "the reaction's top", "energy_eV": 0.93, "lengths_Å": {"Hf142–O106": 2.07, "O147–Hf55": 2.22, "Hf142–O147": 2.96, "O106–Hf55": 4.32}, "height_of_its_Hf_above_the_undisturbed_layer's_highest_heavy_atom_Å": 1.2, "other_changes_among_the_surface's_own_bonds": "Hf74–O77 parted", "bonded_neighbours_Å": {"Hf55": "O81 2.00, O72 2.06, O102 2.16, O93 2.16, O147 2.22, O70 2.28, O95 2.31", "O106": "C104 1.29, Hf142 2.07", "Hf142": "O189 1.92, O175 1.92, O161 2.00, O106 2.07, H149 2.34, C143 2.73", "O147": "C144 1.44, Hf55 2.22"}, "bader_charges_e": {"Hf55": 2.75, "O106": -1.29, "Hf142": 2.67, "O147": -1.24}, "gap_eV": {"r²SCAN+rVV10": 2.69, "HSE06-D3(BJ)": 3.69}, "dipole_e_Å": 1.38}, {"state": "the products on the surface", "energy_eV": 0.11, "lengths_Å": {"Hf142–O106": 2.01, "O147–Hf55": 2.02, "Hf142–O147": 5.33, "O106–Hf55": 4.83}, "height_of_its_Hf_above_the_undisturbed_layer's_highest_heavy_atom_Å": 2.4, "other_changes_among_the_surface's_own_bonds": "Hf74–O77 parted", "bonded_neighbours_Å": {"Hf55": "O81 2.00, O147 2.02, O72 2.05, O93 2.19, O70 2.23, O102 2.23, O95 2.40", "O106": "C104 1.33, Hf142 2.01", "Hf142": "O175 1.91, O189 1.91, O161 1.93, O106 2.01", "O147": "C144 1.40, Hf55 2.02"}, "bader_charges_e": {"Hf55": 2.75, "O106": -1.25, "Hf142": 2.63, "O147": -1.26}, "gap_eV": {"r²SCAN+rVV10": 2.38, "HSE06-D3(BJ)": 3.42}, "dipole_e_Å": 1.9}], "notes_on_the_results": {"doubts": ["Its saddle wasn't followed down to the reactants and the products."]}}], "not_searched": ["The clean face's reaction Hf(OtBu)₄ → Hf(OtBu)₃* + OtBu* wasn't searched here."], "rates": {"celsius": [150, 250, 350], "gas_pressure_Pa": 10, "log10_collisions_with_a_site_per_second": [4.1, 4.0, 4.0], "the_whole_molecule": {"vibrations": "estimated", "entropy_of_adsorption_J_per_mol_K_at_250_C_and_1_bar": -249, "desorption": {"log10_prefactor_per_second_at_250_C": 20.8, "arrhenius_activation_energy_eV_at_250_C": {"r²SCAN+rVV10": 0.81, "optB88-vdW": 1.18, "HSE06-D3(BJ)": 0.85, "ωB97M-V": 0.95}, "log10_rate_constant_per_second": {"r²SCAN+rVV10": [11.2, 13.0, "at once"], "rev-vdW-DF2": ["at once", "at once", "at once"], "optB88-vdW": [6.8, 9.5, 11.3], "HSE06-D3(BJ)": [10.6, 12.6, "at once"], "ωB97M-V": [9.5, 11.7, "at once"]}}, "log10_share_of_sites_taken_if_it_did_not_react": {"r²SCAN+rVV10": [-7.1, -9.0, -10.3], "rev-vdW-DF2": [-9.0, -10.6, -11.6], "optB88-vdW": [-2.7, -5.4, -7.3], "HSE06-D3(BJ)": [-6.6, -8.6, -9.9], "ωB97M-V": [-5.5, -7.7, -9.2], "spread": [6.3, 5.2, 4.3]}}, "reactions": [{"equation": "O–H* + Hf(OtBu)₄ → O–Hf(OtBu)₃* + tBuOH"}, {"equation": "[C₅H₇O₂]* + Hf(OtBu)₄ → OtBu* + [C₅H₇O₂]Hf(OtBu)₃*, where the inhibitor's group is in square brackets", "note": "By r²SCAN+rVV10 at 150 °C its product mostly falls back, so its rate rests on the assumed further step, and would be higher if that is quicker.", "vibrations": "estimated", "over_its_transition_state_from_the_bound_molecule": {"log10_prefactor_per_second_at_250_C": 10.1, "arrhenius_activation_energy_eV_at_250_C": {"r²SCAN+rVV10": 1.85, "rev-vdW-DF2": 1.93, "optB88-vdW": 1.84, "HSE06-D3(BJ)": 1.93, "ωB97M-V": 1.85}, "log10_rate_constant_per_second": {"r²SCAN+rVV10": [-12.0, -7.7, -4.9], "rev-vdW-DF2": [-12.8, -8.5, -5.5], "optB88-vdW": [-11.8, -7.6, -4.7], "HSE06-D3(BJ)": [-12.9, -8.5, -5.5], "ωB97M-V": [-12.0, -7.7, -4.9], "spread": [1.1, 0.9, 0.8]}}, "log10_reverse_rate_constant_per_second": {"r²SCAN+rVV10": [0.7, 2.6, 3.9], "rev-vdW-DF2": [-0.1, 1.9, 3.3], "optB88-vdW": [1.0, 2.8, 4.0], "HSE06-D3(BJ)": [0.1, 2.1, 3.4], "ωB97M-V": [1.2, 2.9, 4.2], "spread": [1.3, 1.0, 0.9]}, "log10_rate_of_first_reaching_its_product_per_site_per_second": {"r²SCAN+rVV10": [-19.0, -16.7, -15.1], "rev-vdW-DF2": [-21.9, -19.0, -17.1], "optB88-vdW": [-14.4, -13.0, -12.0], "HSE06-D3(BJ)": [-19.4, -17.0, -15.4], "ωB97M-V": [-17.4, -15.4, -14.0], "spread": [7.5, 6.0, 5.1]}, "log10_rate_per_site_per_second_if_it_were_the_only_reaction": {"r²SCAN+rVV10": [-19.8, -19.3, -19.0], "rev-vdW-DF2": [-22.1, -21.0, -20.4], "optB88-vdW": [-15.4, -15.8, -16.1], "HSE06-D3(BJ)": [-19.7, -19.1, -18.8], "ωB97M-V": [-18.6, -18.4, -18.2], "spread": [6.7, 5.2, 4.3]}}]}}, "run_times": ["annealing of the layer with the learned potential PET-MAD and D3(BJ), 2 runs (141 to 153 atoms): 631 to 710 s each on 16 vCPUs (AMD EPYC).", "search for the precursor's poses on the layer with the learned potential PET-MAD and D3(BJ), 2 runs (198 to 210 atoms): 1,120 to 1,196 s each on 16 vCPUs (AMD EPYC).", "search for the precursor's reaction in the layer with the learned potential PET-MAD and D3(BJ), 5 runs (198 to 210 atoms): 2,210 to 4,518 s each on 16 vCPUs (AMD EPYC, Intel Xeon).", "r²SCAN+rVV10 relaxation of a molecule in the DFT code, with the learned potential PET-MAD choosing the steps (57 atoms): 172 s on 16 vCPUs (AMD EPYC).", "r²SCAN+rVV10 single point of a molecule in the DFT code, with a search for lower electronic states (57 atoms): 72 s on 16 vCPUs (AMD EPYC).", "r²SCAN+rVV10 relaxation, with the learned potential PET-MAD choosing the steps, 16 runs (141 to 210 atoms): 39 to 889 s each on 16 vCPUs (AMD EPYC, Intel Xeon).", "anneals by molecular dynamics, and relaxations with a learned potential, and not DFT, 6 runs (198 to 210 atoms): 67 to 215 s each on one shared H100.", "r²SCAN+rVV10 single point, with a search for lower electronic states, 12 runs (141 to 210 atoms): 147 to 1,020 s each on 16 vCPUs (AMD EPYC, Intel Xeon).", "r²SCAN+rVV10 held relaxation, with the learned potential PET-MAD choosing the steps (210 atoms): 89 s on 16 vCPUs (AMD EPYC).", "r²SCAN+rVV10 search for a saddle in the DFT code, with the learned potential PET-MAD choosing the steps, 4 runs (198 to 210 atoms): 116 to 1,617 s each on 16 vCPUs (AMD EPYC, Intel Xeon).", "rev-vdW-DF2 single point, with a search for lower electronic states, 2 runs (141 to 153 atoms): 76 to 120 s each on 16 vCPUs (AMD EPYC, Intel Xeon).", "optB88-vdW single point, with a search for lower electronic states, 2 runs (141 to 153 atoms): 81 to 87 s each on 16 vCPUs (AMD EPYC).", "HSE06-D3(BJ) single point, with a search for lower electronic states, 2 runs (141 to 153 atoms): 20 to 23 s each on one H200.", "ωB97M-V single point, with a search for lower electronic states (153 atoms): 48 s on one H100.", "rev-vdW-DF2 single point of a molecule in the DFT code, with a search for lower electronic states (57 atoms): 38 s on 16 vCPUs (AMD EPYC).", "optB88-vdW single point of a molecule in the DFT code, with a search for lower electronic states (57 atoms): 37 s on 16 vCPUs (AMD EPYC).", "HSE06-D3(BJ) single point of a molecule in the DFT code, with a search for lower electronic states (57 atoms): 13 s on one H200.", "ωB97M-V single point of a molecule in the DFT code, with a search for lower electronic states (57 atoms): 29 s on one H200.", "rev-vdW-DF2 single points on 4 structures in the DFT code, with a search for lower electronic states (210 atoms): 296 s on 16 vCPUs (AMD EPYC).", "optB88-vdW single points on 4 structures in the DFT code, with a search for lower electronic states (210 atoms): 856 s on 16 vCPUs (Intel Xeon).", "HSE06-D3(BJ) single points on 4 structures in the DFT code, with a search for lower electronic states (210 atoms): 2,686 s on 16 vCPUs (AMD EPYC).", "ωB97M-V single points on 4 structures in the DFT code, with a search for lower electronic states (210 atoms): 9,092 s on 16 vCPUs (AMD EPYC).", "r²SCAN+rVV10 relaxation of a molecule in the DFT code, with the learned potential PET-MAD choosing the steps (15 atoms): 19 s on 8 vCPUs (AMD EPYC).", "r²SCAN+rVV10 single point of a molecule in the DFT code, with a search for lower electronic states (15 atoms): 23 s on 8 vCPUs (AMD EPYC).", "ωB97M-V single point, with a search for lower electronic states (141 atoms): 48 s on one H200.", "rev-vdW-DF2 single point of a molecule in the DFT code, with a search for lower electronic states (15 atoms): 16 s on 8 vCPUs (AMD EPYC).", "optB88-vdW single point of a molecule in the DFT code, with a search for lower electronic states (15 atoms): 22 s on 8 vCPUs (AMD EPYC).", "HSE06-D3(BJ) single point of a molecule in the DFT code, with a search for lower electronic states (15 atoms): 22 s on 8 vCPUs (AMD EPYC).", "ωB97M-V single point of a molecule in the DFT code, with a search for lower electronic states (15 atoms): 65 s on 8 vCPUs (AMD EPYC).", "rev-vdW-DF2 single points on 6 structures in the DFT code, with a search for lower electronic states (198 atoms): 1,855 s on 16 vCPUs (Intel Xeon).", "optB88-vdW single points on 6 structures in the DFT code, with a search for lower electronic states (198 atoms): 1,604 s on 16 vCPUs (Intel Xeon).", "HSE06-D3(BJ) single points on 6 structures in the DFT code, with a search for lower electronic states (198 atoms): 3,546 s on 16 vCPUs (AMD EPYC).", "a run of the DFT code that needed more memory (183 atoms): 22,158 s on 16 vCPUs (Intel Xeon).", "ωB97M-V single points on 6 structures in the DFT code, with a search for lower electronic states (198 atoms): 15,272 s on 32 vCPUs (Intel Xeon)."]}